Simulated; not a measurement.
{"formula": "Bi2In4S9", "space_group": "P-3c1", "property": "dielectric response", "method": {"name": "r²SCAN perturbation theory, at 0 K", "program": "dft", "known_error": "In our tests of r²SCAN on salts of Pb or Bi, without spin–orbit coupling, the static permittivity was typically 17% from the measured one and up to 68% (12 crystals), and no electronic permittivity under 10 was compared with a measurement."}, "notes": ["The indices and the reflectance, at normal incidence, hold well below the gap and above the vibrations, and the polarisability is by Clausius and Mossotti's relation. A single permittivity is a mean over directions, and the single index and the reflectance follow from the mean electronic permittivity. The principal indices are listed lowest first, and the birefringence is their spread.", "Tensors have x along a and y in the plane of a and b, and a Born tensor is that of the atom at its site's listed position, with a row for each direction of the field. An element's sites are numbered in the structure's order.", "The listed frequencies are harmonic, at Γ and transverse, with each degenerate set given once. Stability away from Γ wasn't calculated.", "The remaining notes are on the crystal's structure and ground state.", "Without spin–orbit coupling, the gap in r²SCAN of a compound of Pb, Bi or Po can be far wider than the real one, as it is in PbTe and Bi₂Te₃.", "With spin–orbit coupling a gap in r²SCAN is usually too narrow, so it needn't be nearer the real one than the gap without."], "caution": "Some of these results are doubtful; see the notes after them.", "structure": {"cell": {"a": 6.765, "c": 18.208}, "sites": [["Bi", "4c", 0, 0, 0.146], ["In", "4d", "1/3", "2/3", 0.0199], ["In", "4d", "1/3", "2/3", 0.3154], ["S", "6f", 0.32, 0, 0.25], ["S", "12g", 0.0343, 0.3829, 0.919]], "relaxed_in": "r²SCAN", "starting_structure": "a calculated one from the Alexandria database"}, "values": {"static_permittivity": 26.3, "electronic_permittivity": 9.14, "ionic_permittivity": 17.2, "refractive_index": 3.02, "principal_refractive_indices": [2.991, 3.041, 3.041], "birefringence": 0.05, "reflectance_below_the_gap": 0.253, "electronic_polarisability_Å3_per_formula_unit": 62.9, "static_permittivity_tensor": [[25.1, 0, 0], [0, 25.1, 0], [0, 0, 28.7]], "electronic_permittivity_tensor": [[9.25, 0, 0], [0, 9.25, 0], [0, 0, 8.94]], "born_charges_e": [{"site": "Bi", "mean": 5.08, "tensor": [[5.3, 0.21, 0], [-0.21, 5.3, 0], [0, 0, 4.63]]}, {"site": "In1", "mean": 4.15, "tensor": [[3.86, -0.22, 0], [0.22, 3.86, 0], [0, 0, 4.73]]}, {"site": "In2", "mean": 3.98, "tensor": [[4.15, -0.59, 0], [0.59, 4.15, 0], [0, 0, 3.62]]}, {"site": "S1", "mean": -3.01, "tensor": [[-3.82, 0, 0], [0, -2.36, 0.95], [0, 1.14, -2.85]]}, {"site": "S2", "mean": -2.9, "tensor": [[-2.51, 0.36, 0.81], [0.22, -3.29, -0.79], [1.05, -0.9, -2.9]]}], "infrared_active_frequencies_cm-1": [35, 52, 66, 86, 99, 121, 133, 136, 139, 161, 164, 190, 199, 204, 225, 230, 256, 265, 284, 289, 313], "permittivity_that_each_adds": [0.37, 0.05, 0.18, 0.59, 0.83, 0.0, 2.64, 2.48, 0.03, 0.34, 2.92, 0.0, 4.54, 0.38, 1.42, 0.03, 0.31, 0.02, 0.03, 0.01, 0.0], "other_optical_frequencies_cm-1": [34, 50, 52, 62, 63, 67, 75, 77, 79, 86, 110, 128, 132, 133, 145, 149, 154, 167, 173, 173, 180, 191, 193, 198, 225, 251, 252, 280, 282, 286, 291, 298, 302, 308, 311, 319, 319], "highest_polar_longitudinal_frequency_cm-1": 313}, "ground_state": {"method": "r²SCAN", "program": "dft", "energy_above_hull_meV_per_atom": 54, "magnetic_order": "none"}, "notes_on_the_results": {"notes": ["The k-mesh may be coarse for the vibrations. It wasn't refined further, since a small error in their forces would change the static permittivity by under 4%.", "Of the 17.2 that the ions add to the mean permittivity, 4.54 comes from the vibration at 199 cm⁻¹ (kinetic energy 91% S), 2.92 from that at 164 cm⁻¹ (82% S and 15% In) and 2.64 from that at 133 cm⁻¹ (53% S, 35% In and 12% Bi). The lowest vibration that adds 0.1 or more is at 35 cm⁻¹ (47% Bi, 34% In and 19% S), and adds 0.37. The polar vibrations' mean frequency, weighted by what each adds and taken over inverse squares, is 126 cm⁻¹.", "The lowest optical vibration's kinetic energy is 43% Bi, 38% In and 19% S, and the highest one's 97% S.", "The structure's symmetry forbids piezoelectricity.", "The remaining notes are on the crystal's structure and ground state.", "Another structure of this formula, a measured one (COD 2107395) in space group P2_1/m, lies 48 meV per atom below the crystal.", "The ground state's band edges weren't searched for again with spin–orbit coupling, so its gap with that may be too wide."]}, "run_times": {"this_property": ["r²SCAN DFPT Γ-point phonons, permittivity and Born charges with their ground state (30 atoms, 36 k-points, further k-points of its own for the field's response): 2.3 min on 16 vCPUs (AMD EPYC)."]}}